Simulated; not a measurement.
{"formula": "MgAs2", "space_group": "I4_122", "property": "piezoelectric response", "method": {"name": "r²SCAN, from the Berry phases and stresses of strained cells, the Born charges and the vibrations at Γ, at 0 K", "program": "dft", "known_error": "In our tests of r²SCAN on three crystals like wurtzite, d₃₃ was 2 to 20% from the measured one, and a soft crystal's coefficients, or those whose electrons' and atoms' parts largely cancel, can be much further off."}, "notes": ["The coefficients are the independent ones of one domain, in Voigt's notation, with x along a and y in the plane of a and b. e is for a held strain, and d for a free crystal. Both change sign in the inverted crystal.", "The remaining notes are on the crystal's structure and ground state.", "The gap in r²SCAN is typically 20 to 30% too narrow, by our tests."], "caution": "Some of these results are doubtful; see the notes after them.", "values": {"largest_longitudinal_e_C_per_m2": 0.0, "largest_longitudinal_d_pC_per_N": 0.0, "largest_shear_d_pC_per_N": 2.1, "size_of_hydrostatic_d_pC_per_N": 0.0, "largest_longitudinal_g_mV_m_per_N": 0.0, "largest_thickness_coupling_k2_percent": 0.0, "largest_shear_thickness_coupling_k2_percent": 0.0, "largest_clamped_film_e31f_C_per_m2": 0.06, "largest_harvesting_figure_GPa": 0.03, "e_C_per_m2": {"e14": 0.06}, "d_pC_per_N": {"d14": 2.1}, "elastic_constants_GPa": {"C11": 52.2, "C12": 38.7, "C13": 29.2, "C33": 89.3, "C44": 26.9, "C66": 33.8}}, "structure": {"cell": {"a": 7.945, "c": 4.602}, "sites": [["Mg", "4a", 0, 0, 0], ["As", "8f", 0.4432, 0.25, 0.125]], "relaxed_in": "r²SCAN", "starting_structure": "a calculated one from the Alexandria database"}, "ground_state": {"method": "r²SCAN", "program": "dft", "energy_above_hull_meV_per_atom": 46, "magnetic_order": "none"}, "notes_on_the_results": {"notes": ["Its symmetry allows a shear response alone, and no longitudinal one. Of e₁₄, +0.12 comes from the electrons with the atoms held, and −0.06 from the atoms' shifts, to which the vibration at 228 cm⁻¹ (68% As and 32% Mg, by kinetic energy) gives −0.27.", "A plate's most nearly longitudinal thickness vibration has a coupling k² of under 0.1%, however the plate is cut. A shear thickness vibration's k² is under 0.1% in any cut.", "In a film that its substrate holds in the plane, the transverse coefficient e₃₁,f, which is the charge on its faces for a stretch in the plane, is up to 0.06 C/m² in size, with the film's normal along (x, y, z) = (0.43, 0.89, 0.18). With that normal, e₃₁,f is −0.06 C/m² for a stretch along (x, y, z) = (0.61, −0.43, 0.67), against +0.05 for one across that. Of the −0.06, −0.13 comes from the electrons with the atoms held, and +0.07 from the atoms' shifts, to which the vibration at 228 cm⁻¹ (68% As and 32% Mg, by kinetic energy) gives +0.29. The harvesting figure e₃₁,f²/ε is under 0.1 GPa.", "The largest shear coefficient of any cut is 2.1 pC/N in size, with the field along any direction normal to c, and the shear in the plane normal to the field. The crystal isn't polar, so an equal pressure on all sides gives no polarisation.", "No total e here reaches 0.1 C/m², and two programs' values can differ by 0.02 C/m², so e and the figures that follow from it are rough.", "The remaining notes are on the crystal's structure and ground state.", "Only estimates put some other structures of this formula higher, so one may still be lower. They rest on stored DFT results in the DFT code's r²SCAN+rVV10, shifted by a fit to the scale of the DFT code's r²SCAN. Only the shift depends on structures that a learned potential relaxed."]}, "run_times": {"this_property": ["r²SCAN DFPT Γ-point phonons, permittivity and Born charges with their ground state (6 atoms, 160 k-points, 640-point k-mesh for the density and further k-points of its own for the field's response): 35 s on 16 vCPUs (AMD EPYC).", "r²SCAN single point with Berry-phase polarisation, 5 runs (6 atoms, 7×7×7 k-mesh): 26 to 65 s each on 4 vCPUs, summing to 3.6 min.", "Together these used 24 vCPU-minutes."]}}